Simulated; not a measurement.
{"formula": "ZrCu6Ga6", "space_group": "Immm", "property": "optical response and colour of a metal", "method": {"name": "r²SCAN", "program": "dft", "known_error": "In our tests on 21 metals, its reflectance near 633 nm missed the measured one by 4 percentage points in the median, but by 19 to 28 in copper, TiN and AuAl₂, and in an earlier test by 38 in VN."}, "notes": ["The spectrum is that of independent particles, without local fields or spin–orbit coupling. The free electrons' damping isn't calculated, but taken as 0.1 eV. The transitions between bands are smeared by 0.1 eV, and their lifetimes, which would smooth peaks and dips, are left out.", "A reflectance is a flat surface's at normal incidence, and the colour is that of its mirror reflection in daylight. They and ε are means over polarisations. The film is free-standing and has that mean ε, and the sunlight is AM1.5G. The sphere is far smaller than the wavelength, and a value for a range is a mean over photon energy. The dip is the lowest clear local minimum from 390 to 750 nm, and its place is only rough.", "r²SCAN puts the filled d bands of Cu too high, so any transitions from them begin too low, in a true metal by some tenths of an eV.", "The lowest plasmon is taken as the first energy at which ε₁ rises through zero with an ε₂ under 2, or under 5 if that zero is sharp. The strongest peak of energy loss can lie far higher. Over 8 eV ε₁ often grazes zero, so the plasmon can be many eV wide, and another zero could have counted. Its energy hasn't been tested against measurement."], "structure": {"cell": {"a": 5.124, "b": 8.285, "c": 8.51}, "sites": [["Zr", "2a", 0, 0, 0], ["Cu", "4h", 0, 0.2577, 0.5], ["Cu", "8k", 0.25, 0.25, 0.25], ["Ga", "4g", 0, 0.3457, 0], ["Ga", "4i", 0, 0, 0.3419], ["Ga", "4j", 0.5, 0, 0.173]], "relaxed_in": "r²SCAN", "starting_structure": "a calculated one from the Alexandria database"}, "values": {"unscreened_plasma_energy_of_free_electrons_eV": 5.14, "least_unscreened_plasma_energy_over_polarisations_eV": 5.05, "polarisation_of_plasmon_and_onset": "none, as they are those of the mean ε", "lowest_plasmon_eV": 15.26, "interband_onset_eV": null, "reflectance_percent": {"450 nm": 56, "550 nm": 54, "633 nm": 56, "650 nm": 57}, "permittivity_at_633_nm": {"ε1": -0.14, "ε2": 22}, "dip_in_reflectance": {"wavelength_nm": 480, "reflectance_percent": 54}, "interband_ε2": {"0.5 eV": 73, "0.75 eV": 43, "1 eV": 35, "1.25 eV": 29, "1.5 eV": 28, "2 eV": 22, "3 eV": 25, "5 eV": 8.3}, "plasmonic_quality_−ε1/ε2_at_633_nm": 0.01, "colour_CIELAB": {"L*": 79, "a*": 2, "b*": -2, "C*": 3}, "sunlight_absorbed_by_an_opaque_piece_percent": 38, "daylight_through_a_10_nm_film_percent": 20, "width_of_hyperbolic_range_eV": 0.0, "absorption_of_a_small_sphere_in_water_um2_per_um3": {"400 to 700 nm": 11, "700 to 1350 nm": 4.7}, "mean_interband_ε2_from_800_to_2500_nm": 38}, "ground_state": {"method": "r²SCAN", "program": "dft", "energy_above_hull_meV_per_atom": 0, "magnetic_order": "none"}, "notes_on_the_results": {"notes": ["The free electrons' plasma energy is 5.14 eV (5.3 along a, 5.0 along b and 5.1 along c). The mean ε₁ first rises through zero at 1.97 eV, but with an ε₂ of 22 that is too damped to count as a plasmon. The lowest zero that is sharp, or has little loss, is the plasmon at 15.26 eV.", "Up to 8 eV, the mean ε₂ of the transitions between bands has a local peak of 27 at 2.9 eV. It is already over 1 at 0.3 eV, the lowest energy that is looked at, so no onset is given. A clear window, in which it stays under 1 just above the plasmon, is looked for only where the plasmon lies under 5 eV.", "At 633 nm, by axis, ε is −3.1 + 24i along a, 7.1 + 22i along b and −4.4 + 21i along c. Depending on the polarisation, it reflects 59% along a, 51% along b and 59% along c, a contrast of 8 points.", "The absorption of a small sphere of it in water has no strong, clear peak between 0.5 and 5 eV, but rises to 64 μm² per μm³ by 5 eV. The sphere's plasmon needs ε₁ near −3.5 and a small ε₂.", "From 1.19 eV to 2.88 eV, ε₁ is negative for one polarisation and positive for another. But to count as hyperbolic it has to be larger in size than ε₂ in both, and no such range is 0.05 eV wide. Within that stretch it comes nearest at 1.88 eV, where ε is −4.3 + 24i along a, 6.1 + 22i along b and −6.3 + 22i along c."]}, "run_times": {"this_property": ["r²SCAN single point with independent-particle optics (13 atoms, 360 k-points, 166 bands, k·p interpolation between the k-points): 2.6 min on 4 vCPUs (AMD EPYC)."]}}